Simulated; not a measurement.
{"formula": "In2U3Se6", "space_group": "C2/m", "property": "band gap", "method": {"name": "HSE06, without phonons or spin–orbit coupling", "program": "dft", "known_error": "We have no test on such magnets, and in our tests on four magnetic dioxides of actinides HSE06 missed the measured gap by 0.3 eV on average."}, "notes": ["Whether the gap is direct is judged in the zone of the magnetic cell, which is twice as large as the crystal's primitive cell and folds its bands.", "HSE06 with spin–orbit coupling isn't set up here for magnets.", "Spin–orbit coupling, which is left out, splits a partly filled f shell, and may change this gap markedly.", "The remaining notes are on the crystal's structure and ground state.", "A partly filled 5f shell has several states in r²SCAN, and a calculation can end in one that is up to 0.1 eV per atom above the lowest, with another gap and another ranking of the magnetic orders. In our tests, r²SCAN's volumes for metals with moments on uranium ran from 4% too small to 7% too large.", "DFT can miss strong correlation in the 5f bands of uranium, so the real states at the Fermi level may be quite different.", "r²SCAN+rVV10 can give a metal moments that are too large, or that the real one lacks, and can choose the wrong order."], "caution": "The crystal's structure or ground state is in some doubt; see the notes after the results.", "structure": {"cell": {"a": 7.181, "b": 12.454, "c": 8.043, "beta": 107.32}, "sites": [["In", "4g", 0, 0.1673, 0], ["U", "2c", 0, 0, 0.5], ["U", "4h", 0, 0.3341, 0.5], ["Se", "4i", 0.2582, 0, 0.2855], ["Se", "8j", 0.236, 0.1667, 0.7125]], "relaxed_in": "r²SCAN+rVV10", "starting_structure": "a calculated one from the Alexandria database"}, "values": {"band_gap_eV": 0.45, "gap_type": "indirect", "least_direct_gap_eV": 0.64, "band_gap_with_spin_orbit_eV": null}, "ground_state": {"method": "r²SCAN+rVV10", "program": "dft", "energy_above_hull_meV_per_atom": 95, "band_gap_eV": 0.0, "band_gap_with_spin_orbit_eV": 0.0, "magnetic_order": "antiferromagnetic", "kind_of_order_is_decided_in_this_method": false}, "notes_on_the_results": {"notes": ["The remaining notes are on the crystal's structure and ground state.", "The ground state's moments on uranium are the spins alone, without the orbital moments that spin–orbit coupling brings. The real moments on uranium, and their order, may be quite different, and in many such metals they vanish.", "The magnetic order is undecided, since the lowest states are too close to rank with confidence."]}, "run_times": {"this_property": ["HSE06 single point with band energies, with its SCF unconverged, 2 runs (22 atoms, 12 k-points, spin-polarised): 3.2 min (bands at 10 k-points) and 4.5 min (bands at 5 k-points) on 32 vCPUs (Intel Xeon).", "HSE06 single point with band energies, 3 runs (22 atoms, 12 k-points, spin-polarised): from 32 min to 80 min (both of those: bands at 10 k-points) on 32 vCPUs (Intel Xeon), summing to 2.8 h.", "PBEsol+U single point, 2 runs (22 atoms, 4 k-points, spin-polarised): 31 s to 2.7 min each on 4 vCPUs (Intel Xeon).", "PBEsol+U search for the lowest filling of the orbitals (22 atoms, 4 k-points, spin-polarised, light settings): 61 s on 4 vCPUs (Intel Xeon).", "Together these used 94 vCPU-hours."]}}